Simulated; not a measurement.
{"formula": "RhPt5", "space_group": "C2/m", "property": "plasma frequency and Fermi velocity", "method": {"name": "r²SCAN", "program": "The DFT code and BoltzTraP2 26.3.1", "known_error": "In our tests on 28 metals, its plasma frequencies missed the measured ones by 13% in the median and were mostly too high, most of all in the magnets Fe and FeSn, at 1.7 and 2.6 times the measured."}, "notes": ["The sums over the Fermi surface are at 300 K, without spin–orbit coupling. The plasma frequency is Drude's, unscreened. All electrons are taken to have one mean free path λ, which isn't calculated. Correlations that make electrons heavier are left out.", "These are the figures of the magnetic order that is given, and can change much with that order.", "The remaining notes are on the crystal's structure and ground state.", "The magnetic orders were compared without spin–orbit coupling, which is strong on Rh, and can change which is lowest.", "r²SCAN can give a metal moments that are too large, or that the real one lacks, and can choose the wrong order."], "caution": "Some of these results are doubtful; see the notes after them.", "structure": {"cell": {"a": 12.139, "b": 2.771, "c": 5.542, "beta": 103.21}, "sites": [["Rh", "2a", 0, 0, 0], ["Pt", "2c", 0, 0, 0.5], ["Pt", "4i", 0.3356, 0, 0.6698], ["Pt", "4i", 0.3349, 0, 0.1658]], "relaxed_in": "r²SCAN", "starting_structure": "a calculated one from the Alexandria database"}, "values": {"plasma_frequency_eV": 7.22, "rms_fermi_velocity_1e5_m_per_s": 4.9, "resistivity_times_mean_free_path_1e-16_ohm_m2": 5.37, "lowest_plasma_frequency_eV": 6.8, "highest_plasma_frequency_eV": 7.56, "resistivity_times_mean_free_path_along_best_axis_1e-16_ohm_m2": 4.81, "resistivity_times_mean_free_path_along_worst_axis_1e-16_ohm_m2": 6.08, "spin_polarisation_of_current_percent": 3}, "ground_state": {"method": "r²SCAN", "program": "dft", "energy_above_hull_meV_per_atom": 7, "magnetic_order": "ferromagnetic"}, "notes_on_the_results": {"notes": ["The plasma frequency is 7.56 eV along b, 7.28 at 6° from c and 6.80 at 6° from the normal to the bc plane, with a root mean square of 7.22.", "The resistivity times λ is 4.81 × 10⁻¹⁶ Ω m² along b, 5.36 at 7° from c and 6.08 at 7° from the normal to the bc plane, with a harmonic mean of 5.37.", "The mean plasma frequency is 5.17 eV for the majority spin and 5.04 eV for the minority spin, which add in squares. In these sums the two spins have 0.58 and 0.68 states per eV and atom, with root-mean-square velocities of 5.18 and 4.66 × 10⁵ m/s. With one relaxation time, the current's spin polarisation is 3%, in favour of the majority spin.", "A check of the slopes at some points suggests that the interpolation makes the plasma frequency about 4% too low."]}, "run_times": {"this_property": ["r²SCAN single point with band energies, 41 runs (6 atoms, 972 k-points, spin-polarised): from 14 s (bands at 591 k-points) to 86 s (bands at 596 k-points) on 16 vCPUs, summing to 26 min.", "BoltzTraP2, band interpolation and Boltzmann transport, 3 runs (6 atoms, 23 bands): from 29 s (262 irreducible k-points) to 41 s (1,598 irreducible k-points) on 4 vCPUs (AMD EPYC), summing to 1.7 min.", "BoltzTraP2, band interpolation and Boltzmann transport, 2 runs (6 atoms, 23 bands): 89 s (4,730 irreducible k-points) and 11 min (13,720 irreducible k-points) on 32 vCPUs.", "Together these used 13 vCPU-hours."]}}